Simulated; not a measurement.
{"material": "amorphous SiO₂/largely crystalline HfO₂ with an oxide layer of 50% Na and 50% Tc, at 10.9×10¹⁴ cations/cm²", "family": "thinner and thicker dipole layers between amorphous silica and largely crystalline hafnia", "design": {"dopant": "Na", "codopant": "Tc", "share": 50, "cations": 12}, "added_cations_1e14_per_cm2": {"Na": 5.44, "Tc": 5.44}, "method": "Learned potentials made this structure. NEP89 quenched the two films, and PET-MAD relaxed them, and then, with every mass set to 25 u, melted the middle of the stack at 5000 K, held it at 3200 K for 4.5 ps, cooled it to 1400 K in 9 ps and then to 100 K, and relaxed it. r²SCAN at 500 eV (PAW, Γ point, dipole correction) then relaxed it for up to 12 steps, towards 0.12 eV/Å. Atoms tagged 0 stayed where the potentials put them, and those tagged 2 moved as one body. The undoped stacks' and crystalline oxides' values were calculated beforehand in the DFT code, with the same PAW files. A threshold shift is the vacuum step of a blank, which is the same stack with a layer of HfO₂, less this stack's. In trials with Tc alone, at eight cations a cell, no chain of bonds joined the silica to the hafnia in 8 of 11 cells. The shift of such a cell is that of two separate faces with the oxide between them, and not of a bonded gate stack. The blank's layer has as many cations as this one. What HSE06 adds to the blank is taken from a blank with eight. No cell was tested for whether bonds still join the silica to the hafnia.", "check_against_measurements": "At this dose the method failed its check. With La, Al and Y, mean shifts from the blank were 0.37 V off, where predicting no shift gives 0.29, though the three came out in the measured order. From the stack with no layer, which wasn't the check's zero, they were 0.20 V off. The measured values were interpolated or scaled from other doses, and the other elements and quantities are unchecked at this one. No measured shift was compared for Na. No measured shift was compared for Tc.", "limits": "There is no silicon channel, gate metal or fixed charge, and the layer was put at the interface by hand. The potentials have no explicit long-range electrostatics. PET-MAD's energies favour large dipoles more than r²SCAN's do, so it probably exaggerates differences between layers. The slab's free faces can set its gap. The melt's height is fixed by an assumed volume for each oxide, which the added thickness mostly repeats.", "note": "This is one small glass. Its step scatters from glass to glass by 0.6 to 1.2 V, depending on the layer, so only the mean of many is a prediction. A state's shares are as the DFT code divides it among the atoms, and another division would give other shares.", "zero_of_the_shifts": "The blank only adds HfO₂ to HfO₂, which should shift nothing, yet its vacuum step lies 0.41 ± 0.05 V from that of the stack with no layer, for an unknown cause. So the zero of these shifts is unsure by about that much, and those from the blank were mostly more negative than the measured ones.", "r2SCAN": {"vacuum_step_hafnia_less_silica_eV": -0.453, "slab_gap_eV": 2.175, "highest_filled_state_shares": {"O": 0.95, "Si": 0.0, "Hf": 0.05, "Tc": 0.0, "Na": 0.0}, "lowest_empty_state_shares": {"O": 0.48, "Si": 0.0, "Hf": 0.02, "Tc": 0.49, "Na": 0.0}, "threshold_shift_V": -1.529, "largest_force_left_eV_per_angstrom": 0.352, "dopants": {"Na": {"effective_coordination_number": 3.97, "oxygen_bond_angstrom": 2.372, "share_of_its_oxygens_on_Si": 0.38, "share_of_its_oxygens_on_Hf": 0.29}, "Tc": {"effective_coordination_number": 3.91, "oxygen_bond_angstrom": 1.717, "share_of_its_oxygens_on_Si": 0.04, "share_of_its_oxygens_on_Hf": 0.29}}, "Si_O_Si_bridges": 47, "oxygens_on_one_Si": 3, "O_O_bonds": 0}, "structure_from_the_learned_potentials": {"cell_angstrom": [10.5, 10.5, 32.0], "elements": "O O O O Si O Si O O O O O Si O O Si Si Si O Si Si O O O Si O Si O O Si O O O Si O O O O O Si Si O O Si O O O O O Si Si O O O O O O Si Si O Si O O O Si Si O O Si O O Si O O Hf Hf O O O O O O O O O Hf Hf O Hf O Hf Hf Hf Hf O O Hf O Hf O O O O O O O O Hf Hf O Hf Hf Hf O O O Hf O O O O O O Hf O Hf O O O O O O Hf Hf O O O Hf O O O O Hf Hf O Tc O O Na O Tc Na O O O O O O O O O O Na Na Tc Tc Na O O Na O O O Tc O O O O Tc O", "tags": "101100001101111010111001000011101101111100010001011101000000111001010010112112121122211212111222212212111212222211222221211211111212212111122212111111111111111111111111111111111111", "positions_angstrom": [[2.028, 6.727, 10.183], [8.443, 6.073, 7.758], [6.011, 4.684, 12.117], [5.635, 9.518, 11.794], [9.724, 2.888, 8.24], [2.887, 0.908, 7.944], [4.263, 3.494, 6.912], [10.034, 6.24, 5.748], [0.948, 9.291, 9.967], [1.288, 0.137, 12.214], [4.219, 4.968, 6.245], [9.93, 6.549, 10.161], [3.521, 1.735, 9.231], [4.236, 5.404, 10.47], [0.939, 5.148, 11.949], [7.697, 0.242, 5.769], [1.36, 1.675, 11.669], [8.454, 5.959, 6.125], [7.699, 0.84, 11.207], [1.834, 4.371, 13.116], [4.617, 5.497, 12.078], [3.634, 6.554, 8.107], [2.22, 6.694, 5.942], [10.287, 1.944, 11.47], [1.938, 1.7, 6.858], [7.77, 4.581, 5.535], [6.352, 8.117, 6.029], [4.83, 7.526, 5.885], [7.708, 5.246, 10.154], [6.109, 0.375, 10.866], [8.163, 3.338, 11.731], [3.028, 2.708, 6.156], [8.917, 8.837, 8.98], [9.011, 5.594, 9.216], [8.655, 2.882, 7.052], [8.928, 2.072, 9.374], [4.416, 7.957, 10.027], [3.404, 4.899, 12.938], [2.333, 1.82, 10.349], [8.759, 2.031, 10.99], [7.491, 9.409, 8.412], [9.236, 10.458, 5.326], [0.541, 7.594, 7.843], [1.464, 9.184, 11.528], [6.641, 9.567, 5.297], [3.904, 3.24, 8.504], [10.012, 4.357, 8.874], [6.555, 9.908, 9.589], [6.643, 8.289, 7.612], [3.542, 6.649, 9.671], [7.639, 4.879, 11.818], [3.015, 8.926, 11.886], [7.672, 0.173, 7.404], [0.651, 7.868, 12.08], [0.144, 10.117, 7.611], [0.609, 8.67, 5.442], [5.844, 3.1, 6.741], [0.024, 8.908, 8.691], [0.727, 7.261, 6.243], [7.322, 1.73, 5.217], [0.73, 6.512, 11.136], [1.894, 2.745, 12.753], [4.896, 7.08, 12.449], [1.306, 0.767, 5.686], [0.179, 10.134, 5.98], [4.496, 8.415, 11.575], [0.671, 2.4, 7.658], [8.301, 5.899, 12.802], [3.73, 6.478, 6.509], [7.495, 7.1, 5.483], [4.926, 1.26, 9.912], [7.357, 3.101, 6.124], [9.82, 5.616, 19.384], [10.288, 1.883, 23.102], [7.416, 7.164, 26.355], [1.191, 3.645, 22.671], [1.268, 2.606, 17.927], [8.564, 1.914, 26.782], [0.846, 7.729, 18.355], [8.89, 3.665, 24.97], [7.603, 1.939, 22.844], [10.277, 8.886, 23.096], [3.314, 5.41, 26.78], [0.916, 3.661, 24.777], [0.877, 8.913, 26.735], [1.166, 0.139, 22.637], [9.08, 1.919, 21.378], [8.566, 8.912, 26.783], [6.459, 3.653, 22.642], [6.165, 3.666, 24.77], [3.877, 9.086, 21.392], [3.731, 1.934, 21.438], [1.142, 7.123, 22.687], [7.417, 3.664, 26.356], [3.32, 8.917, 26.779], [6.124, 8.915, 26.724], [4.756, 8.916, 25.249], [2.583, 3.651, 21.125], [10.008, 8.914, 25.26], [3.319, 1.914, 26.779], [10.38, 7.238, 21.117], [3.636, 3.664, 24.962], [3.187, 1.381, 16.464], [3.942, 8.634, 19.284], [10.3, 0.16, 21.191], [3.64, 7.165, 24.97], [1.807, 5.26, 18.508], [4.756, 1.916, 25.249], [7.419, 0.163, 26.356], [0.875, 1.916, 26.737], [10.007, 1.915, 25.262], [2.169, 3.663, 26.36], [6.475, 0.201, 22.638], [6.414, 7.469, 18.652], [8.889, 7.167, 24.964], [6.119, 5.415, 26.727], [2.169, 7.164, 26.36], [6.166, 7.163, 24.768], [0.918, 7.167, 24.776], [5.027, 5.377, 23.09], [3.639, 0.167, 24.963], [2.331, 5.449, 22.902], [5.038, 1.901, 23.079], [2.174, 0.164, 26.361], [4.306, 7.13, 17.024], [6.429, 7.163, 22.643], [2.222, 6.67, 20.685], [7.838, 7.121, 21.142], [5.08, 3.644, 21.152], [0.872, 5.418, 26.728], [5.039, 9.002, 23.088], [8.562, 5.417, 26.779], [4.753, 5.414, 25.251], [3.796, 5.304, 21.439], [6.123, 1.917, 26.723], [7.55, 8.937, 22.841], [10.251, 5.458, 23.091], [8.98, 5.374, 21.434], [7.537, 5.388, 22.918], [8.892, 0.164, 24.97], [0.918, 0.163, 24.78], [6.167, 0.163, 24.77], [8.993, 8.95, 21.362], [10.003, 5.417, 25.255], [8.849, 4.183, 17.432], [2.544, 1.479, 18.038], [10.104, 9.736, 16.781], [4.421, 5.578, 19.268], [1.106, 2.539, 15.461], [6.954, 2.213, 17.812], [8.826, 8.882, 17.459], [5.798, 3.696, 9.843], [5.592, 1.389, 12.273], [7.797, 3.708, 20.986], [2.328, 8.765, 22.671], [9.306, 1.943, 19.18], [2.613, 0.203, 21.141], [4.882, 7.194, 21.263], [7.402, 9.787, 17.168], [6.128, 2.01, 14.989], [3.819, 1.935, 19.216], [7.232, 10.174, 14.011], [5.831, 3.74, 19.052], [6.368, 0.221, 19.059], [5.876, 0.718, 13.939], [8.649, 2.52, 17.664], [7.445, 8.03, 12.978], [1.881, 10.49, 18.437], [7.803, 0.196, 21.007], [9.672, 5.634, 14.762], [2.298, 1.905, 22.918], [8.981, 8.816, 19.218], [9.34, 1.765, 16.307], [0.893, 6.388, 19.353], [1.162, 4.548, 14.518], [4.514, 10.369, 14.45], [10.298, 3.659, 21.25], [5.132, 0.199, 21.087], [4.753, 7.199, 18.633], [8.744, 7.363, 16.67]]}, "structure_after_r2SCAN": {"cell_angstrom": [10.5, 10.5, 32.0], "elements": "O O O O Si O Si O O O O O Si O O Si Si Si O Si Si O O O Si O Si O O Si O O O Si O O O O O Si Si O O Si O O O O O Si Si O O O O O O Si Si O Si O O O Si Si O O Si O O Si O O Hf Hf O O O O O O O O O Hf Hf O Hf O Hf Hf Hf Hf O O Hf O Hf O O O O O O O O Hf Hf O Hf Hf Hf O O O Hf O O O O O O Hf O Hf O O O O O O Hf Hf O O O Hf O O O O Hf Hf O Tc O O Na O Tc Na O O O O O O O O O O Na Na Tc Tc Na O O Na O O O Tc O O O O Tc O", "tags": "101100001101111010111001000011101101111100010001011101000000111001010010112112121122211212111222212212111212222211222221211211111212212111122212111111111111111111111111111111111111", "positions_angstrom": [[2.075, 6.73, 10.193], [8.443, 6.073, 7.758], [6.059, 4.7, 12.119], [5.622, 9.559, 11.806], [9.724, 2.888, 8.24], [2.887, 0.908, 7.944], [4.263, 3.494, 6.912], [10.034, 6.24, 5.748], [0.948, 9.284, 9.966], [1.327, 0.132, 12.197], [4.219, 4.968, 6.245], [9.976, 6.549, 10.141], [3.518, 1.738, 9.22], [4.29, 5.405, 10.454], [0.972, 5.147, 11.944], [7.697, 0.242, 5.769], [1.362, 1.667, 11.656], [8.454, 5.959, 6.125], [7.635, 0.938, 11.195], [1.884, 4.366, 13.103], [4.658, 5.5, 12.066], [3.634, 6.554, 8.107], [2.22, 6.694, 5.942], [10.283, 1.897, 11.463], [1.938, 1.7, 6.858], [7.77, 4.581, 5.535], [6.352, 8.117, 6.029], [4.83, 7.526, 5.885], [7.722, 5.283, 10.152], [6.086, 0.387, 10.839], [8.242, 3.4, 11.728], [3.028, 2.708, 6.156], [8.918, 8.83, 8.965], [9.027, 5.606, 9.214], [8.655, 2.882, 7.052], [8.935, 2.079, 9.375], [4.474, 7.952, 10.02], [3.455, 4.857, 12.9], [2.336, 1.83, 10.339], [8.762, 2.062, 10.99], [7.491, 9.409, 8.412], [9.236, 10.458, 5.326], [0.541, 7.594, 7.843], [1.482, 9.174, 11.525], [6.641, 9.567, 5.297], [3.904, 3.24, 8.504], [10.012, 4.357, 8.874], [6.578, 9.899, 9.605], [6.643, 8.289, 7.612], [3.586, 6.653, 9.672], [7.679, 4.929, 11.814], [3.035, 8.91, 11.846], [7.672, 0.173, 7.404], [0.677, 7.857, 12.08], [0.144, 10.117, 7.611], [0.609, 8.67, 5.442], [5.844, 3.1, 6.741], [0.024, 8.908, 8.691], [0.727, 7.261, 6.243], [7.322, 1.73, 5.217], [0.766, 6.51, 11.128], [1.88, 2.741, 12.738], [4.9, 7.081, 12.452], [1.306, 0.767, 5.686], [0.179, 10.134, 5.98], [4.531, 8.416, 11.569], [0.671, 2.4, 7.658], [8.334, 5.962, 12.788], [3.73, 6.478, 6.509], [7.495, 7.1, 5.483], [4.928, 1.238, 9.845], [7.357, 3.101, 6.124], [10.299, 5.693, 18.525], [10.778, 1.945, 22.262], [7.91, 7.219, 25.509], [1.682, 3.703, 21.819], [1.422, 2.162, 17.837], [9.057, 1.97, 25.937], [1.405, 7.639, 17.384], [9.384, 3.721, 24.124], [8.073, 1.975, 22.02], [10.764, 8.932, 22.23], [3.807, 5.466, 25.935], [1.41, 3.717, 23.931], [1.371, 8.969, 25.89], [1.648, 0.198, 21.786], [9.533, 1.982, 20.576], [9.059, 8.968, 25.937], [6.914, 3.714, 21.775], [6.658, 3.722, 23.925], [4.35, 9.101, 20.566], [4.212, 1.98, 20.613], [1.661, 7.18, 21.84], [7.91, 3.72, 25.511], [3.813, 8.973, 25.934], [6.617, 8.971, 25.878], [5.249, 8.972, 24.404], [3.081, 3.708, 20.292], [10.501, 8.97, 24.415], [3.812, 1.97, 25.933], [10.926, 7.282, 20.225], [4.129, 3.72, 24.116], [3.118, 1.736, 15.773], [4.748, 8.799, 18.414], [10.777, 0.236, 20.339], [4.133, 7.22, 24.124], [2.323, 5.186, 17.892], [5.249, 1.972, 24.404], [7.913, 0.218, 25.51], [1.368, 1.971, 25.892], [10.5, 1.971, 24.416], [2.662, 3.718, 25.514], [6.956, 0.244, 21.816], [7.139, 7.423, 17.92], [9.382, 7.223, 24.119], [6.612, 5.47, 25.881], [2.662, 7.22, 25.515], [6.659, 7.218, 23.923], [1.412, 7.222, 23.93], [5.508, 5.425, 22.223], [4.132, 0.222, 24.117], [2.83, 5.512, 22.029], [5.522, 1.987, 22.236], [2.667, 0.219, 25.516], [5.173, 7.31, 16.13], [6.942, 7.221, 21.807], [2.785, 6.868, 19.848], [8.379, 7.206, 20.325], [5.564, 3.708, 20.234], [1.365, 5.474, 25.882], [5.518, 9.03, 22.248], [9.055, 5.472, 25.934], [5.246, 5.469, 24.406], [4.297, 5.374, 20.566], [6.616, 1.972, 25.878], [8.047, 8.995, 22.036], [10.746, 5.526, 22.234], [9.463, 5.416, 20.598], [8.018, 5.458, 22.077], [9.385, 0.22, 24.125], [1.411, 0.219, 23.935], [6.66, 0.219, 23.924], [9.483, 9.017, 20.548], [10.496, 5.473, 24.41], [8.207, 4.482, 17.228], [2.82, 1.31, 17.396], [10.51, 10.29, 16.037], [4.887, 5.746, 18.366], [0.918, 2.448, 15.189], [6.869, 2.103, 17.304], [9.337, 9.237, 16.647], [5.818, 3.671, 9.871], [5.475, 1.429, 12.192], [8.306, 3.756, 20.242], [2.82, 8.831, 21.873], [9.407, 2.122, 18.381], [3.075, 0.234, 20.291], [5.434, 7.25, 20.395], [7.844, 10.05, 16.584], [5.89, 2.192, 14.83], [4.207, 1.84, 18.404], [7.25, 10.427, 13.93], [5.322, 3.675, 17.713], [6.586, 0.123, 18.361], [5.788, 0.812, 13.865], [8.42, 2.806, 17.13], [7.528, 7.989, 13.579], [2.543, 10.16, 17.499], [8.272, 0.206, 20.178], [9.894, 5.817, 14.523], [2.783, 1.954, 22.073], [9.632, 8.901, 18.334], [9.126, 2.453, 15.614], [1.396, 6.43, 18.541], [1.25, 4.572, 14.512], [4.549, 10.32, 14.432], [10.796, 3.706, 20.395], [5.575, 0.239, 20.32], [5.468, 7.308, 17.786], [9.227, 7.854, 15.616]]}, "run_times": ["melt and quench of 2 cells with the learned potential PET-MAD, 64 runs (180 atoms): 3,535 to 6,091 s each on 4 vCPUs (AMD EPYC).", "r²SCAN relaxation, 128 runs (180 atoms): 208 to 1,401 s each on 16 vCPUs (AMD EPYC, Intel Xeon).", "HSE06 single point (180 atoms): 2,008 s on 16 vCPUs (AMD EPYC)."]}